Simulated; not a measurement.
{"formula": "Ge(SO4)2", "space_group": "C2/c", "property": "Seebeck coefficient against doping and temperature", "of": {"carriers": "electrons"}, "method": {"name": "Boltzmann equation at a constant relaxation time, on HSE06's bands with spin–orbit coupling, as our own script fitted them to its levels and r²SCAN's", "program": "The DFT code and BoltzTraP2 26.3.1", "known_error": "In our only tests with gaps over 1 eV in r²SCAN, on three oxides and TiCoSb, whose gaps reach 2.2 eV, it fell short of all 14 measured coefficients, typically by a third."}, "notes": ["BoltzTraP2 interpolated the bands from 195 k-points that symmetry leaves distinct, and misses further points near the edges by about 2 meV.", "Each mass is that of one parabolic band with as many electrons and the same conductivity or Seebeck coefficient.", "The values without an axis are for grains of all orientations side by side. In so low a symmetry the axes are the conductivity's principal ones, which are found anew at each doping and temperature.", "While one sign of carrier conducts, the coefficient depends on how the relaxation time changes with energy, and not on its length. The second set of values has scattering in proportion to the density of states, which in doped crystals missed measurements by more, nearly always falling short, and sometimes had the wrong sign.", "The highest power factor is sought among the dopings of 10¹⁷ to 10²¹ per cm³ that give the coefficient the carriers' own sign, and leave the Fermi level within 0.5 eV of the gap.", "Doping only moves the Fermi level in the static crystal's bands, which is crude at 10²¹ per cm³. Phonon drag and polarons are left out, and whether the crystal can be so doped or so heated isn't calculated.", "The remaining notes are on the crystal's structure and ground state.", "The gap in r²SCAN+rVV10 is typically 20 to 30% too narrow, by our tests."], "values": {"net_doping_per_cm3": [1e+18, 1e+19, 1e+20, 1e+21], "seebeck_coefficient_microvolt_per_K": {"300 K": [-504, -308, -134, -47], "600 K": [-607, -409, -222, -88], "900 K": [-671, -473, -280, -119]}, "seebeck_coefficient_with_scattering_by_density_of_states_microvolt_per_K": {"300 K": [-445, -252, -87, -9], "600 K": [-536, -339, -153, -35], "900 K": [-596, -398, -207, -72]}, "seebeck_coefficient_by_axis_microvolt_per_K": {"best conducting": {"300 K": [-508, -312, -140, -56], "600 K": [-618, -421, -234, -103], "900 K": [-688, -490, -298, -136]}, "second": {"300 K": [-501, -305, -131, -35], "600 K": [-596, -398, -209, -55], "900 K": [-645, -447, -252, -71]}, "third": {"300 K": [-491, -295, -118, 6], "600 K": [-570, -372, -180, -10], "900 K": [-612, -414, -218, -31]}}, "conductivity_over_relaxation_time_1e18_per_ohm_m_s": {"300 K": [0.029, 0.29, 2.8, 21], "600 K": [0.026, 0.26, 2.5, 20], "900 K": [0.023, 0.23, 2.3, 19]}, "conductivity_over_relaxation_time_by_axis_1e18_per_ohm_m_s": {"best conducting": {"300 K": [0.051, 0.51, 5.0, 44], "600 K": [0.049, 0.49, 4.8, 44], "900 K": [0.046, 0.46, 4.6, 43]}, "second": {"300 K": [0.025, 0.24, 2.3, 15], "600 K": [0.021, 0.21, 2.0, 13], "900 K": [0.017, 0.17, 1.6, 11]}, "third": {"300 K": [0.012, 0.12, 1.0, 3.6], "600 K": [0.009, 0.089, 0.8, 3.2], "900 K": [0.0063, 0.063, 0.58, 2.7]}}, "fermi_level_above_the_conduction_band_bottom_eV": {"300 K": [-0.09, -0.02, 0.06, 0.25], "600 K": [-0.23, -0.11, 0.02, 0.24], "900 K": [-0.41, -0.23, -0.04, 0.22]}, "conductivity_mass_in_electron_masses": {"300 K": [0.96, 0.96, 1.0, 1.3], "600 K": [1.1, 1.1, 1.1, 1.4], "900 K": [1.2, 1.2, 1.2, 1.5]}, "seebeck_mass_in_electron_masses": {"300 K": [1.1, 1.1, 1.1, 1.6], "600 K": [1.2, 1.2, 1.2, 1.5], "900 K": [1.3, 1.3, 1.3, 1.5]}, "highest_power_factor_over_relaxation_time_1e10_W_per_m_K2_s": {"300 K": 5.1, "600 K": 16, "900 K": 27}, "doping_at_that_power_factor_per_cm3": {"300 K": 1e+20, "600 K": 6e+20, "900 K": 7e+20}, "seebeck_coefficient_at_that_power_factor_microvolt_per_K": {"300 K": -121, "600 K": -112, "900 K": -144}, "gap_of_these_bands_eV": 6.07}, "structure": {"cell": {"a": 12.419, "b": 6.694, "c": 8.568, "beta": 127.56}, "sites": [["Ge", "4e", 0, 0.0124, 0.25], ["S", "8f", 0.0892, 0.2385, 0.5446], ["O", "8f", 0.0532, 0.2194, 0.1474], ["O", "8f", 0.0869, 0.1871, 0.7147], ["O", "8f", 0.1536, 0.0632, 0.511], ["O", "8f", 0.1535, 0.4249, 0.5804]], "relaxed_in": "r²SCAN+rVV10", "starting_structure": "a calculated one from the Alexandria database"}, "ground_state": {"method": "r²SCAN+rVV10", "program": "dft", "energy_above_hull_meV_per_atom": 67, "magnetic_order": "none"}, "notes_on_the_results": {"notes": ["The bands are r²SCAN's, corrected by a fit to HSE06's own levels at 37 k-points. Near the edges the fit misses a point that is left out of it by about 5 meV, on average.", "The bands have a gap of 6.07 eV, against a gap of 4.82 eV in r²SCAN with spin–orbit coupling.", "Within 0.3 eV of their bottom, the conduction bands have minima at Γ (one valley).", "The remaining notes are on the crystal's structure and ground state.", "The crystal lies 67 meV per atom above another structure of this formula, one from our own calculations in space group P-3, whose strongest bonds, judged by their lengths, form layers."]}, "run_times": {"this_property": ["r²SCAN single point (22 atoms, 36 k-points): 13 s on 4 vCPUs (AMD EPYC).", "r²SCAN single point (22 atoms, 144 k-points): 11 s on 16 vCPUs (AMD EPYC).", "r²SCAN single point with band energies, 2 runs (22 atoms, 36 k-points): 7 s (bands at 34 k-points) and 12 s (bands at 76 k-points) on 16 vCPUs (AMD EPYC).", "r²SCAN single point with band energies (22 atoms, 36 k-points, bands at 15 k-points): 13 s on 4 vCPUs (AMD EPYC).", "r²SCAN+SOC single point with band energies, 5 runs (22 atoms, 36 k-points): from 14 s (bands at 7 k-points) to 55 s (bands at 76 k-points) on 16 vCPUs (AMD EPYC), summing to 2.9 min.", "Gaussian-process model of a hybrid's correction to the bands, 3 runs: 2 to 3 s each on 4 vCPUs (AMD EPYC), summing to 7 s.", "HSE06+SOC single point with band energies, 2 runs (22 atoms, 16 k-points, light settings): 2.2 min (bands at 12 k-points) and 2.6 min (bands at 18 k-points) on 16 vCPUs (AMD EPYC).", "BoltzTraP2, band interpolation and Boltzmann transport (22 atoms, 14 bands, 195 irreducible k-points): 10 s on 4 vCPUs (AMD EPYC).", "BoltzTraP2, band interpolation and search for valleys (22 atoms, 14 bands, 195 irreducible k-points): 5 s on 4 vCPUs (AMD EPYC).", "Together these used 2.2 vCPU-hours."]}}